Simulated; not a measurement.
{"formula": "Pt2AuIn4", "space_group": "R-3m", "property": "Mössbauer parameters", "of": {"nucleus": "197Au"}, "method": {"name": "r²SCAN", "program": "dft", "known_error": "Those of linear gold(I) were 11 to 38% too small, and those of square-planar gold(III) up to 1.9 mm/s off, most of all where the measured one is near zero."}, "notes": ["Spin–orbit coupling is left out, which can move the gradients at and beside Pt, Au and In. In our tests it moved some heavy elements' by next to nothing, and Bi's in Bi₂Se₃ by over half.", "The line was fitted to shifts from −1.47 to +2.45 mm/s, so one outside that range may be further off."], "structure": {"cell": {"a": 4.301, "c": 28.457}, "sites": [["Pt", "6c", 0, 0, 0.0976], ["Au", "3a", 0, 0, 0], ["In", "6c", 0, 0, 0.1974], ["In", "6c", 0, 0, 0.386]], "relaxed_in": "r²SCAN", "starting_structure": "a calculated one from the Alexandria database"}, "values": {"sites": {"Au": {"isomer_shift_mm_per_s": null, "quadrupole_splitting_mm_per_s": -3.7, "Vzz_1e21_V_per_m2": -34.9, "asymmetry": 0, "Vzz_axis": "along c (towards a neighbouring Pt)"}}}, "ground_state": {"method": "r²SCAN", "program": "dft", "energy_above_hull_meV_per_atom": 32, "magnetic_order": "none"}, "notes_on_the_results": {"notes": ["The parameters are for atoms at rest. Velocities are for the γ ray of 77.3 keV. The splitting has the sign of eQVzz, for the ground level's tabulated quadrupole moment Q of +547 mb (Stone, IAEA, INDC(NDS)-0833, 2021).", "At Au the isomer shift comes out as +2.73 mm/s.", "By Löwdin's projections in the DFT code, Au's d orbitals hold 9.64 electrons, and dxy + dx²−y² − (dxz + dyz)/2 − dz² is +0.03, with z along the axis of Vzz. These counts move charge from anions to cations, so they compare only between sites with like neighbours, and to about 0.03 electron. A positive imbalance makes Vzz more positive, but uneven p orbitals, which aren't counted, often outweigh it.", "The isomer shift is against a source in Pt, from the density at the nucleus by a straight line that is fitted to the measured shifts of 12 sites. It misses those by nearly a fifth of their range, so the shift isn't given as a value."]}, "run_times": {"this_property": ["r²SCAN single point with electric field gradients (7 atoms, 3,200 k-points): 83 s on 4 vCPUs (Intel Xeon).", "r²SCAN single point with electric field gradients on a coarser k-mesh as a check (7 atoms, 1,350 k-points): 15 s on 4 vCPUs (Intel Xeon).", "r²SCAN single point (7 atoms, 722 k-points): 21 s on 4 vCPUs (AMD EPYC).", "Together these used 7.9 vCPU-minutes."]}}